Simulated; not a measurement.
{"formula": "Ba6PtIn2O", "space_group": "Fm-3m", "property": "plasma frequency and Fermi velocity", "method": {"name": "r²SCAN", "program": "The DFT code and BoltzTraP2 26.3.1", "known_error": "In our tests on 28 metals, its plasma frequencies missed the measured ones by 13% in the median and were mostly too high, most of all in the magnets Fe and FeSn, at 1.7 and 2.6 times the measured."}, "notes": ["BoltzTraP2 interpolated the bands from 72 irreducible k-points. The sums over the Fermi surface are at 300 K, without spin–orbit coupling. The plasma frequency is Drude's, unscreened. All electrons are taken to have one mean free path λ, which isn't calculated. Correlations that make electrons heavier are left out.", "These are the figures of the magnetic order that is given, and can change much with that order."], "caution": "The crystal's structure or ground state is in some doubt; see the notes after the results.", "structure": {"cell": {"a": 11.55}, "sites": [["Ba", "24e", 0.263, 0, 0], ["Pt", "4a", 0, 0, 0], ["In", "8c", 0.25, 0.25, 0.25], ["O", "4b", 0.5, 0.5, 0.5]], "relaxed_in": "r²SCAN", "starting_structure": "a calculated one from the Alexandria database"}, "values": {"plasma_frequency_eV": 2.04, "rms_fermi_velocity_1e5_m_per_s": 3.48, "resistivity_times_mean_free_path_1e-16_ohm_m2": 44.8, "spin_polarisation_of_current_percent": -36}, "ground_state": {"method": "r²SCAN", "program": "dft", "energy_above_hull_meV_per_atom": 86, "magnetic_order": "ferromagnetic"}, "notes_on_the_results": {"notes": ["The mean plasma frequency is 1.15 eV for the majority spin and 1.69 eV for the minority spin, which add in squares. In these sums the two spins have 0.08 and 0.43 states per eV and atom, with root-mean-square velocities of 4.86 and 3.14 × 10⁵ m/s. With one relaxation time, the current's spin polarisation is 36%, in favour of the minority spin.", "The remaining notes are on the crystal's structure and ground state.", "DFT often gives a metal weak moments that the real one lacks, so this one's may not be real."]}, "run_times": {"this_property": ["r²SCAN single point with band energies, 5 runs (10 atoms, 6×6×6 k-mesh, spin-polarised): from 16 s (bands at 16 k-points) to 95 s (bands at 320 k-points) on 16 vCPUs (Intel Xeon), summing to 4.2 min.", "BoltzTraP2, band interpolation and Boltzmann transport, 3 runs (10 atoms): from 3 s (16 bands, 16 irreducible k-points) to 5 s (17 bands, 72 irreducible k-points) on 4 vCPUs (AMD EPYC), summing to 11 s.", "Together these used 68 vCPU-minutes."]}}